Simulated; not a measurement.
{"formula": "PtAg5Au4", "space_group": "P4/mmm", "property": "Bader charges", "method": {"name": "r²SCAN, with Bader's analysis of the density", "program": "our DFT code", "known_error": "In our tests on over 100 crystals, our DFT code's and VASP's mean charges of an element differed by 0.01 e in the median, and by about 0.3 e at most, in perchlorates, where our DFT code's match a calculation with all the electrons."}, "notes": ["A Bader charge is not an oxidation state: in a salt it's usually smaller, and in an alloy it also counts how the atoms share the space.", "Our own script averages the atoms' charges, and gives any maximum of the density on a bond between two like atoms of a non-metal or metalloid to those atoms.", "Electrons between the atoms, as in an electride, count as an atom's unless the density has a maximum there.", "The values leave out spin–orbit coupling."], "values": {"mean_charges_e": {"Pt": -0.31, "Ag": 0.23, "Au": -0.21}, "mean_basin_volumes_Å3": {"Pt": 18.2, "Ag": 15.5, "Au": 18.8}}, "structure": {"cell": {"a": 2.859, "c": 20.917}, "sites": [["Pt", "1a", 0, 0, 0], ["Ag", "1d", 0.5, 0.5, 0.5], ["Ag", "2h", 0.5, 0.5, 0.0958], ["Ag", "2h", 0.5, 0.5, 0.2977], ["Au", "2g", 0, 0, 0.1967], ["Au", "2g", 0, 0, 0.3989]], "relaxed_in": "r²SCAN", "starting_structure": "a calculated one from the Alexandria database"}, "ground_state": {"method": "r²SCAN", "program": "our DFT code", "energy_above_hull_meV_per_atom": 16, "magnetic_order": "none"}, "run_times": {"this_property": ["Our DFT code, r²SCAN single point with Bader charges (10 atoms, 576 k-points): 32 s on 4 vCPUs (AMD EPYC)."]}}